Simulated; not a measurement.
{"material": "amorphous SiO₂/largely crystalline HfO₂ with an oxide layer of Al", "family": "dipole layers between amorphous silica and largely crystalline hafnia", "design": {"dopant": "Al", "codopant": null, "share": 50}, "added_cations_1e14_per_cm2": {"Al": 7.26}, "method": "Learned potentials made this structure. NEP89 quenched the two films, and PET-MAD relaxed them, and then, with every mass set to 25 u, melted the middle of the stack at 5000 K, held it at 3200 K for 4.5 ps, cooled it to 1400 K in 9 ps and then to 100 K, and relaxed it. r²SCAN at 500 eV (PAW, Γ point, dipole correction) then relaxed it for up to 12 steps, towards 0.12 eV/Å. Atoms tagged 0 stayed where the potentials put them, and those tagged 2 moved as one body. The undoped stacks' and crystalline oxides' values were calculated beforehand in the DFT code, with the same PAW files. A threshold shift is the vacuum step of a blank, which is the same stack with a layer of HfO₂, less this stack's.", "check_against_measurements": "This method missed its check: for six elements, differences between mean shifts were 0.32 V off, where 0.25 was allowed and predicting no change gives 0.44. That supports a large change's direction, and not its size. The other quantities are unchecked. Measured with Al alone, in other stacks: +40 mV for each 10¹⁴/cm² (Suarez-Segovia et al., IEEE Electron Device Letters), and +0.12 V for 0.56 nm of its oxide (Zheng et al., IEEE Transactions on Electron Devices, 2022).", "limits": "There is no silicon channel, gate metal or fixed charge, and the layer was put at the interface by hand. The potentials have no explicit long-range electrostatics. PET-MAD's energies favour large dipoles more than r²SCAN's do, so it probably exaggerates differences between layers. The slab's free faces can set its gap. The melt's height is fixed by an assumed volume for each oxide, which the added thickness mostly repeats.", "note": "This is one small glass. Its step scatters from glass to glass by 0.6 to 1.2 V, depending on the layer, so only the mean of many is a prediction. A state's shares are as the DFT code divides it among the atoms, and another division would give other shares.", "zero_of_the_shifts": "The blank only adds HfO₂ to HfO₂, which should shift nothing, yet its vacuum step lies 0.26 ± 0.05 V from that of the stack with no layer, for an unknown cause. So the zero of these shifts is unsure by about that much, and those from the blank were mostly more negative than the measured ones.", "threshold_shift_of_all_cells_V": {"mean": 0.183, "standard_error": 0.08, "cells": 128, "mean_from_the_stack_with_no_layer": 0.448}, "r2SCAN": {"vacuum_step_hafnia_less_silica_eV": -2.723, "slab_gap_eV": 3.736, "highest_filled_state_shares": {"O": 0.97, "Si": 0.03, "Hf": 0.0, "Al": 0.01}, "lowest_empty_state_shares": {"O": 0.44, "Si": 0.0, "Hf": 0.54, "Al": 0.01}, "threshold_shift_V": 1.578, "largest_force_left_eV_per_angstrom": 0.106, "dopants": {"Al": {"effective_coordination_number": 4.07, "oxygen_bond_angstrom": 1.794, "share_of_its_oxygens_on_Si": 0.42, "share_of_its_oxygens_on_Hf": 0.58}}, "Si_O_Si_bridges": 42, "oxygens_on_one_Si": 12, "O_O_bonds": 0}, "structure_from_the_learned_potentials": {"cell_angstrom": [10.5, 10.5, 29.0], "elements": "O O O O O O O O O Si O O Si Si O Si Si Si O O O O O O O Si O O O O O Si O O O O O O O O O O Si Si Si O Si O O O Si O O O Si Si O O Si Si Si O Si O Si Si O O Si O Si Si O Hf O O Hf Hf Hf O O Hf Hf O O O O Hf O O O O Hf Hf Hf Hf Hf O O O O Hf Hf O O O Hf O Hf O O O Hf Hf O O Hf O O Hf O Hf O O O Hf Hf O O O O O O Hf O O O O O O O O O O Al Al Al O O O Al Al O O O Al O O O O Al O Al O", "tags": "01101110110101000101001000100111001000011100110111111101000100000100111121112212122111121122111111222112222212221121222222121221111122122212111111111111111111111111", "positions_angstrom": [[2.528, 2.356, 8.034], [2.557, 8.389, 11.042], [2.998, 2.3, 13.082], [9.384, 2.866, 5.761], [3.486, 4.473, 11.696], [1.264, 2.142, 10.33], [1.484, 6.482, 12.398], [5.701, 1.542, 8.419], [7.467, 4.612, 11.644], [2.492, 8.816, 9.477], [9.777, 0.232, 6.031], [0.002, 8.233, 10.602], [1.121, 2.605, 8.808], [1.537, 2.583, 13.67], [4.651, 5.591, 5.491], [5.046, 5.304, 8.646], [5.757, 1.38, 6.806], [10.382, 9.675, 9.81], [10.267, 6.33, 7.847], [0.454, 1.775, 12.793], [6.161, 8.542, 8.149], [0.676, 4.146, 8.651], [6.088, 6.158, 15.326], [8.3, 8.687, 6.479], [2.06, 7.514, 8.632], [2.782, 2.344, 6.415], [4.53, 2.164, 10.936], [6.246, 7.569, 5.706], [6.214, 5.723, 7.614], [7.447, 9.383, 12.792], [1.404, 9.993, 9.286], [8.455, 5.867, 11.383], [2.756, 3.814, 5.727], [6.211, 10.37, 6.332], [7.021, 2.188, 10.754], [10.495, 1.789, 7.966], [9.468, 9.701, 8.485], [2.093, 6.323, 6.322], [4.251, 1.66, 6.193], [3.95, 9.231, 9.004], [9.91, 0.311, 10.847], [5.713, 8.856, 10.809], [6.706, 8.83, 6.652], [8.045, 3.649, 6.348], [5.51, 7.641, 14.825], [8.264, 2.796, 13.307], [3.29, 5.213, 6.31], [7.476, 7.146, 11.35], [1.251, 4.253, 13.59], [4.842, 6.678, 9.526], [4.15, 3.091, 12.223], [5.569, 4.01, 9.439], [9.102, 0.214, 14.836], [9.491, 6.051, 12.576], [1.117, 7.121, 7.361], [7.965, 3.08, 11.742], [1.428, 1.684, 5.766], [7.371, 4.934, 5.519], [9.78, 4.975, 8.613], [10.498, 1.755, 11.261], [6.162, 5.963, 6.008], [6.855, 2.518, 6.371], [9.676, 9.382, 6.915], [8.59, 4.231, 7.788], [10.389, 1.69, 6.335], [5.206, 8.272, 9.39], [3.717, 4.89, 7.84], [0.492, 8.458, 6.669], [6.564, 8.28, 12.042], [9.207, 5.553, 9.992], [5.701, 2.434, 9.823], [1.162, 7.966, 11.76], [3.501, 9.051, 23.509], [3.277, 4.377, 17.844], [10.464, 2.426, 19.016], [9.418, 2.916, 11.007], [1.752, 2.65, 23.078], [1.752, 7.899, 23.076], [10.078, 3.938, 17.823], [7.004, 6.61, 23.445], [7.734, 2.68, 18.489], [3.501, 5.235, 21.978], [5.252, 7.898, 23.077], [6.843, 8.489, 15.38], [5.264, 5.22, 18.094], [3.583, 5.475, 14.485], [9.29, 5.238, 15.026], [0.006, 10.485, 21.978], [1.212, 9.722, 15.527], [3.814, 8.129, 19.49], [10.5, 3.8, 23.502], [5.251, 9.365, 21.689], [1.884, 1.443, 19.399], [5.218, 9.779, 19.191], [5.286, 6.608, 19.467], [10.436, 0.938, 16.006], [6.621, 3.936, 17.453], [7.071, 5.622, 19.914], [0.003, 6.611, 23.445], [3.503, 1.36, 23.451], [1.753, 4.114, 21.687], [8.215, 6.806, 15.984], [2.758, 9.77, 16.847], [8.754, 9.369, 21.685], [1.754, 1.388, 21.497], [8.755, 6.64, 21.491], [8.752, 2.648, 23.071], [0.003, 9.052, 23.502], [8.754, 1.15, 19.307], [6.999, 3.799, 23.498], [5.249, 1.386, 21.491], [7.003, 1.359, 23.442], [8.809, 6.597, 19.324], [2.058, 7.178, 19.34], [5.252, 6.637, 21.493], [9.454, 0.032, 17.688], [5.25, 2.649, 23.072], [8.751, 4.117, 21.683], [8.758, 1.389, 21.489], [0.002, 5.234, 21.976], [1.755, 6.636, 21.493], [7.002, 10.483, 21.976], [0.041, 10.498, 19.865], [3.502, 3.802, 23.504], [1.349, 2.064, 15.151], [7.001, 5.234, 21.976], [3.502, 10.484, 21.982], [10.194, 5.207, 19.505], [9.08, 7.739, 17.582], [4.626, 10.178, 17.393], [3.334, 5.561, 19.766], [3.435, 0.173, 19.86], [1.755, 9.363, 21.685], [8.753, 7.901, 23.073], [7.032, 0.133, 19.781], [3.502, 6.609, 23.448], [0.002, 1.36, 23.448], [5.25, 4.116, 21.682], [0.006, 7.786, 19.675], [7.003, 9.05, 23.502], [8.245, 5.286, 17.524], [3.08, 2.918, 19.11], [1.554, 8.754, 18.035], [2.73, 6.423, 17.385], [2.81, 6.628, 15.621], [5.203, 4.399, 14.847], [2.66, 5.297, 12.917], [4.007, 8.013, 15.465], [1.783, 0.84, 17.467], [6.913, 3.789, 15.515], [8.515, 3.558, 14.827], [0.128, 5.691, 13.811], [9.27, 8.046, 14.781], [5.509, 7.701, 13.206], [5.252, 3.5, 13.347], [8.117, 9.397, 14.36], [4.584, 3.672, 16.42], [9.413, 2.777, 16.187], [1.163, 6.847, 14.946], [1.356, 4.226, 17.219], [10.331, 9.156, 18.528], [0.781, 8.916, 12.971], [0.483, 8.474, 14.574], [6.374, 8.119, 18.873]]}, "structure_after_r2SCAN": {"cell_angstrom": [10.5, 10.5, 29.0], "elements": "O O O O O O O O O Si O O Si Si O Si Si Si O O O O O O O Si O O O O O Si O O O O O O O O O O Si Si Si O Si O O O Si O O O Si Si O O Si Si Si O Si O Si Si O O Si O Si Si O Hf O O Hf Hf Hf O O Hf Hf O O O O Hf O O O O Hf Hf Hf Hf Hf O O O O Hf Hf O O O Hf O Hf O O O Hf Hf O O Hf O O Hf O Hf O O O Hf Hf O O O O O O Hf O O O O O O O O O O Al Al Al O O O Al Al O O O Al O O O O Al O Al O", "tags": "01101110110101000101001000100111001000011100110111111101000100000100111121112212122111121122111111222112222212221121222222121221111122122212111111111111111111111111", "positions_angstrom": [[2.528, 2.356, 8.034], [2.488, 8.306, 11.076], [2.88, 2.165, 13.058], [9.384, 2.866, 5.761], [3.336, 4.312, 11.628], [1.201, 2.11, 10.332], [1.363, 6.32, 12.313], [5.701, 1.542, 8.419], [7.413, 4.514, 11.66], [2.473, 8.785, 9.521], [9.777, 0.232, 6.031], [-0.058, 8.142, 10.548], [1.121, 2.605, 8.808], [1.411, 2.405, 13.654], [4.651, 5.591, 5.491], [5.046, 5.304, 8.646], [5.757, 1.38, 6.806], [10.354, 9.613, 9.812], [10.267, 6.33, 7.847], [0.338, 1.619, 12.764], [6.161, 8.542, 8.149], [0.676, 4.146, 8.651], [5.883, 5.922, 15.256], [8.3, 8.687, 6.479], [2.06, 7.514, 8.632], [2.782, 2.344, 6.415], [4.428, 2.062, 10.857], [6.246, 7.569, 5.706], [6.214, 5.723, 7.614], [7.311, 9.21, 12.834], [1.386, 9.964, 9.36], [8.37, 5.782, 11.368], [2.756, 3.814, 5.727], [6.211, 10.37, 6.332], [6.924, 2.11, 10.75], [10.495, 1.789, 7.966], [9.468, 9.701, 8.485], [2.093, 6.323, 6.322], [4.251, 1.66, 6.193], [3.921, 9.221, 9.04], [9.827, 0.233, 10.835], [5.662, 8.827, 10.81], [6.706, 8.83, 6.652], [8.045, 3.649, 6.348], [5.316, 7.419, 14.763], [8.146, 2.607, 13.272], [3.29, 5.213, 6.31], [7.358, 7.033, 11.307], [1.094, 4.072, 13.555], [4.828, 6.673, 9.522], [4.018, 2.946, 12.155], [5.532, 4.001, 9.466], [8.904, 0.016, 14.829], [9.358, 6.012, 12.599], [1.117, 7.121, 7.361], [7.882, 2.974, 11.721], [1.428, 1.684, 5.766], [7.371, 4.934, 5.519], [9.78, 4.975, 8.613], [10.419, 1.676, 11.219], [6.162, 5.963, 6.008], [6.855, 2.518, 6.371], [9.676, 9.382, 6.915], [8.59, 4.231, 7.788], [10.389, 1.69, 6.335], [5.188, 8.265, 9.374], [3.717, 4.89, 7.84], [0.492, 8.458, 6.669], [6.444, 8.146, 12.027], [9.184, 5.493, 10.012], [5.632, 2.41, 9.804], [1.072, 7.824, 11.717], [3.186, 8.681, 23.434], [3.021, 4.032, 17.735], [10.194, 2.079, 19.028], [9.34, 2.842, 10.999], [1.437, 2.28, 23.004], [1.438, 7.529, 23.001], [9.772, 3.613, 17.867], [6.689, 6.24, 23.37], [7.534, 2.365, 18.402], [3.186, 4.865, 21.903], [4.937, 7.528, 23.002], [6.636, 8.248, 15.37], [4.992, 4.83, 18.058], [3.402, 5.254, 14.408], [9.09, 5.007, 14.987], [-0.309, 10.116, 21.903], [1.01, 9.481, 15.476], [3.513, 7.786, 19.421], [10.185, 3.431, 23.427], [4.936, 8.996, 21.614], [1.623, 1.15, 19.343], [4.931, 9.426, 19.141], [4.977, 6.246, 19.394], [10.266, 0.711, 15.961], [6.379, 3.606, 17.377], [6.763, 5.261, 19.853], [-0.312, 6.241, 23.37], [3.189, 0.991, 23.376], [1.438, 3.745, 21.612], [7.987, 6.538, 15.927], [2.498, 9.463, 16.82], [8.44, 9.0, 21.61], [1.44, 1.018, 21.422], [8.441, 6.27, 21.416], [8.437, 2.278, 22.996], [-0.312, 8.683, 23.428], [8.48, 0.784, 19.219], [6.684, 3.429, 23.423], [4.934, 1.016, 21.416], [6.688, 0.99, 23.367], [8.487, 6.281, 19.276], [1.761, 6.835, 19.254], [4.937, 6.268, 21.418], [9.217, -0.273, 17.602], [4.936, 2.279, 22.997], [8.437, 3.748, 21.609], [8.443, 1.02, 21.414], [-0.313, 4.864, 21.902], [1.44, 6.267, 21.418], [6.688, 10.113, 21.901], [-0.28, 10.114, 19.804], [3.187, 3.432, 23.429], [1.205, 1.855, 15.13], [6.686, 4.865, 21.901], [3.187, 10.114, 21.907], [9.858, 4.872, 19.524], [8.793, 7.467, 17.57], [4.374, 9.864, 17.357], [3.024, 5.2, 19.683], [3.119, -0.186, 19.792], [1.44, 8.993, 21.61], [8.439, 7.531, 22.998], [6.738, -0.213, 19.713], [3.187, 6.24, 23.373], [-0.312, 0.99, 23.373], [4.935, 3.746, 21.607], [-0.276, 7.431, 19.615], [6.688, 8.681, 23.427], [7.979, 5.004, 17.479], [2.878, 2.558, 19.002], [1.258, 8.399, 17.945], [2.531, 6.095, 17.296], [2.626, 6.379, 15.545], [5.015, 4.184, 14.769], [2.485, 5.113, 12.835], [3.811, 7.763, 15.41], [1.514, 0.524, 17.437], [6.719, 3.548, 15.461], [8.337, 3.328, 14.802], [-0.048, 5.473, 13.793], [9.08, 7.836, 14.833], [5.36, 7.521, 13.151], [5.139, 3.339, 13.258], [7.93, 9.181, 14.404], [4.345, 3.393, 16.288], [9.218, 2.531, 16.156], [0.971, 6.615, 14.899], [1.042, 3.947, 17.276], [10.032, 8.794, 18.437], [0.621, 8.722, 12.948], [0.281, 8.237, 14.517], [6.089, 7.758, 18.843]]}, "run_times": ["melt and quench of 2 cells with the learned potential PET-MAD, 64 runs (164 atoms): 2,243 to 5,578 s each on 4 vCPUs (AMD EPYC, Intel Xeon).", "r²SCAN relaxation, 128 runs (164 atoms): 92 to 671 s each on 16 vCPUs (AMD EPYC, Intel Xeon).", "HSE06 single point, 4 runs (164 atoms): 344 to 856 s each on 16 vCPUs (AMD EPYC, Intel Xeon)."]}